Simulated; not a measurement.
{"formula": "Rb3Bi3NpS8", "space_group": "R-3m", "property": "altermagnetism and spin splitting", "method": {"name": "r²SCAN+rVV10", "program": "dft", "known_error": "Its classing of a given order agreed with a second analysis for all 137 antiferromagnets in our tests, so it is as sure as the calculated order and structure."}, "notes": ["These values belong to the calculated collinear order, which may well not be the real one, and another order would have others.", "The values leave out spin–orbit coupling.", "The remaining notes are on the crystal's structure and ground state.", "A partly filled 5f shell has several states in r²SCAN, and a calculation can end in one that is up to 0.1 eV per atom above the lowest, with another gap and another ranking of the magnetic orders.", "The moments on neptunium are the spins alone, without the orbital moment, which opposes the spin and is usually as large or larger. The real moments on neptunium, and their order, may be quite different, or they may vanish.", "r²SCAN puts the filled 5f levels of neptunium too high and the empty ones too low, so the real gap may be much wider than r²SCAN's.", "With spin–orbit coupling a gap in r²SCAN+rVV10 is usually too narrow, so it needn't be nearer the real one than the gap without.", "r²SCAN+rVV10 can choose the wrong magnetic order, or give one to a crystal that really has none."], "caution": "The crystal's structure or ground state is in some doubt; see the notes after the results.", "values": {"is_altermagnet": false, "largest_spin_moment_within_a_sphere_μB": 2.95}, "structure": {"cell": {"a": 8.164, "c": 23.319}, "sites": [["Rb", "9d", 0.5, 0, 0.5], ["Bi", "9e", 0.5, 0, 0], ["Np", "3a", 0, 0, 0], ["S", "6c", 0, 0, 0.2659], ["S", "18h", 0.1599, 0.8401, 0.0642]], "relaxed_in": "r²SCAN+rVV10", "starting_structure": "a calculated one from the Alexandria database"}, "ground_state": {"method": "r²SCAN+rVV10", "program": "dft", "energy_above_hull_meV_per_atom": 0, "magnetic_order": "antiferromagnetic", "kind_of_order_is_decided_in_this_method": false}, "notes_on_the_results": {"notes": ["In the calculated order, spins are opposed in 2/3 of the Np–Np pairs at 8.16 Å and in 2/3 at 9.09 Å. The real crystal's pattern can be another.", "It isn't an altermagnet, since a translation takes one spin's atoms to the other's, which makes the two spins' bands the same at every k-point. None of the orders that were searched is one.", "The remaining notes are on the crystal's structure and ground state.", "The magnetic order is undecided, since the orders that were compared may have ended in different structures or states.", "The ground state's band edges weren't searched for again with spin–orbit coupling, so its gap with that may be too wide."]}}